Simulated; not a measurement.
{"material": "Ge/Si₀.₈₄₃₇₅Ge₀.₁₅₆₂₅ on Si₀.₉₃₇₅Ge₀.₀₆₂₅(110)", "family": "junctions of silicon, germanium and tin", "design": {"substrate": "Si0.9375Ge0.0625", "face": "110", "first": "Ge", "second": "Si0.84375Ge0.15625"}, "junction": "Ge/Si₀.₈₄₃₇₅Ge₀.₁₅₆₂₅ on Si₀.₉₃₇₅Ge₀.₀₆₂₅(110)", "substrate": "Si0.9375Ge0.0625", "face": "110", "method": "VASP. Each layer is strained to the substrate's lattice and relaxed in r²SCAN+rVV10. Its band edges are HSE06's, plus the shift that spin–orbit coupling gives the valence edge in r²SCAN. A superlattice of the two, relaxed in r²SCAN, lines them up. An alloy's conduction edge is the centre of its lowest unfolded valley. Its valence edge comes from the centre of its cell's three top levels, split again by the standard three-band formula, with its parents' calculated splitting under this strain and the cell's own strength of spin–orbit coupling.", "check_against_measurements": {"summary": "Against 19 measured junctions on (001), the barrier for holes missed by 0.10 eV on average, which passed narrowly. Most were measured by only one laboratory each, 17 have pure silicon as one side, and only three differ in tin, by up to 10%. The four barriers for electrons all join silicon to alloys with at most 35% germanium, so those in germanium-rich or tin alloys are unchecked, as are junctions of germanium with its tin alloys, the (110) face and the gaps.", "properties": {"barrier for holes": {"bar": "met", "least_change_taken_as_resolved": "0.2 eV"}, "barrier for electrons": {"bar": "missed, with only four measured junctions against the six needed, though those were 0.05 eV off on average", "least_change_taken_as_resolved": "0.2 eV"}}}, "limits": "The atoms are at rest and the interfaces abrupt. Each layer is taken as coherent and uniform, whether or not it could be grown so. This method's gaps are mostly too small, by up to about 0.3 eV in cubic III–V compounds, 0.5 in cubic II–VI ones and 0.9 in ZnO, so it can close a narrow gap that is really open. Against the centre of the top levels in cells of 256 atoms, in r²SCAN without spin–orbit coupling, an alloy's valence edge was mostly within 0.04 eV, but up to 0.12 too low in alloys of very unlike anions, whose highest, partly localised level lay up to 0.18 above it. The small cell also mixes the valleys, so the conduction edge can lie 0.3 eV above the cell's lowest level, and is then uncertain by about 0.1.", "definition": "A barrier is the step in energy that a carrier meets in passing from the first layer into the second, as the mean of the superlattice's two interfaces. For electrons it is the second layer's conduction edge less the first's, and for holes the first layer's valence edge less the second's.", "barriers_eV": {"HSE06": {"electrons": -0.131, "holes": 0.88}, "HSE06 with spin–orbit coupling": {"electrons": -0.131, "holes": 0.919}}, "alignment_as_calculated": "of type II, with electrons in the second layer and holes in the first, whose edges lie 0.11 eV apart (within the method's error of touching), though its smaller barrier is near enough to zero for the method's error to change the type", "first_layer": {"material": "Ge", "cell": "four atoms", "unstrained_a_by_Vegards_law_A": 5.65, "mean_strain_in_plane_percent": -3.63, "strain_along_growth_axis_percent": 2.02, "mean_tensile_stress_in_plane_GPa": -7.1, "mean_bond_lengths_A": {"Ge–Ge": 2.405}, "band_gap_eV": {"HSE06": 0.304, "HSE06 with spin–orbit coupling": 0.239}, "HSE06_valleys_above_conduction_edge_eV": {"X": [0.74, 0.74, -0.0], "Δ": [0.55, 0.55, 0.04], "L": [0.84, 0.84, 0.09, 0.09], "Γ": [0.73]}, "r2SCAN_splitting_of_top_two_valence_bands_eV": 0.184, "structure_before_relaxing": {"cell_A": [[3.85, 0.0, 0.0], [0.0, 5.445, 0.0], [0.0, 0.0, 4.085]], "symbols": ["Ge", "Ge", "Ge", "Ge"], "positions_A": [[0.0, 0.0, 1.021], [0.0, 1.361, 3.064], [1.925, 2.722, 3.064], [1.925, 4.084, 1.021]]}, "structure_after_relaxing": {"cell_A": [[3.85, 0.0, 0.0], [0.0, 5.445, 0.0], [0.0, 0.0, 4.076]], "symbols": ["Ge", "Ge", "Ge", "Ge"], "positions_A": [[0.0, 0.024, 1.019], [-0.0, 1.338, 3.057], [1.925, 2.746, 3.057], [1.925, 4.06, 1.019]]}}, "second_layer": {"material": "Si0.84375Ge0.15625", "cell": "one special quasirandom structure of 32 atoms", "unstrained_a_by_Vegards_law_A": 5.466, "mean_strain_in_plane_percent": -0.38, "strain_along_growth_axis_percent": 0.05, "mean_tensile_stress_in_plane_GPa": -0.6, "mean_bond_lengths_A": {"Ge–Ge": 2.426, "Si–Ge": 2.384, "Si–Si": 2.351}, "band_gap_eV": {"HSE06": 1.053, "HSE06 with spin–orbit coupling": 1.027}, "HSE06_valleys_above_conduction_edge_eV": {"Δ": [0.03, 0.02, 0.0], "X": [0.12, 0.1, 0.1], "L": [0.96, 0.96, 0.91, 0.91], "Γ": [2.11]}, "splitting_of_top_two_valence_bands_from_its_parents_under_this_strain_eV": 0.029, "small_cells_own_highest_level_above_the_valence_edge_eV": -0.006, "structure_before_relaxing": {"cell_A": [[7.7, 0.0, 0.0], [0.0, 10.89, 0.0], [0.0, 0.0, 7.748]], "symbols": ["Si", "Si", "Si", "Si", "Ge", "Si", "Si", "Si", "Si", "Si", "Si", "Si", "Si", "Si", "Si", "Si", "Si", "Si", "Si", "Ge", "Si", "Ge", "Si", "Si", "Si", "Si", "Si", "Ge", "Si", "Si", "Si", "Ge"], "positions_A": [[0.0, 0.0, 0.968], [0.0, 1.361, 2.905], [1.925, 2.722, 2.905], [1.925, 4.084, 0.968], [0.0, 0.0, 4.842], [0.0, 1.361, 6.779], [1.925, 2.722, 6.779], [1.925, 4.084, 4.842], [0.0, 5.445, 0.968], [0.0, 6.806, 2.905], [1.925, 8.168, 2.905], [1.925, 9.529, 0.968], [0.0, 5.445, 4.842], [0.0, 6.806, 6.779], [1.925, 8.168, 6.779], [1.925, 9.529, 4.842], [3.85, 0.0, 0.968], [3.85, 1.361, 2.905], [5.775, 2.722, 2.905], [5.775, 4.084, 0.968], [3.85, 0.0, 4.842], [3.85, 1.361, 6.779], [5.775, 2.722, 6.779], [5.775, 4.084, 4.842], [3.85, 5.445, 0.968], [3.85, 6.806, 2.905], [5.775, 8.168, 2.905], [5.775, 9.529, 0.968], [3.85, 5.445, 4.842], [3.85, 6.806, 6.779], [5.775, 8.168, 6.779], [5.775, 9.529, 4.842]]}, "structure_after_relaxing": {"cell_A": [[7.7, 0.0, 0.0], [0.0, 10.89, 0.0], [0.0, 0.0, 7.734]], "symbols": ["Si", "Si", "Si", "Si", "Ge", "Si", "Si", "Si", "Si", "Si", "Si", "Si", "Si", "Si", "Si", "Si", "Si", "Si", "Si", "Ge", "Si", "Ge", "Si", "Si", "Si", "Si", "Si", "Ge", "Si", "Si", "Si", "Ge"], "positions_A": [[0.024, 0.022, 0.967], [0.009, 1.385, 2.88], [1.927, 2.74, 2.897], [1.925, 4.094, 0.97], [0.029, 0.018, 4.834], [0.01, 1.386, 6.789], [1.905, 2.76, 6.771], [1.921, 4.088, 4.831], [0.027, 5.467, 0.97], [0.011, 6.799, 2.904], [1.925, 8.165, 2.9], [1.922, 9.525, 0.97], [0.004, 5.446, 4.831], [0.011, 6.8, 6.764], [1.929, 8.171, 6.768], [1.945, 9.503, 4.83], [3.827, 0.001, 0.99], [3.839, 1.364, 2.903], [5.772, 2.709, 2.92], [5.775, 4.092, 0.971], [3.822, -0.005, 4.81], [3.84, 1.363, 6.764], [5.795, 2.729, 6.748], [5.779, 4.086, 4.83], [3.823, 5.461, 0.967], [3.84, 6.794, 2.9], [5.776, 8.119, 2.896], [5.779, 9.521, 0.97], [3.846, 5.44, 4.834], [3.84, 6.794, 6.768], [5.772, 8.125, 6.772], [5.754, 9.5, 4.83]]}}, "superlattice_before_relaxing": {"cell_A": [[7.7, 0.0, 0.0], [0.0, 10.89, 0.0], [0.0, 0.0, 31.772]], "symbols": ["Ge", "Ge", "Ge", "Ge", "Ge", "Ge", "Ge", "Ge", "Ge", "Ge", "Ge", "Ge", "Ge", "Ge", "Ge", "Ge", "Ge", "Ge", "Ge", "Ge", "Ge", "Ge", "Ge", "Ge", "Ge", "Ge", "Ge", "Ge", "Ge", "Ge", "Ge", "Ge", "Ge", "Ge", "Ge", "Ge", "Ge", "Ge", "Ge", "Ge", "Ge", "Ge", "Ge", "Ge", "Ge", "Ge", "Ge", "Ge", "Ge", "Ge", "Ge", "Ge", "Ge", "Ge", "Ge", "Ge", "Ge", "Ge", "Ge", "Ge", "Ge", "Ge", "Ge", "Ge", "Si", "Si", "Si", "Si", "Ge", "Si", "Si", "Si", "Si", "Si", "Si", "Si", "Si", "Si", "Si", "Si", "Si", "Si", "Si", "Ge", "Si", "Ge", "Si", "Si", "Si", "Si", "Si", "Ge", "Si", "Si", "Si", "Ge", "Si", "Si", "Si", "Si", "Ge", "Si", "Si", "Si", "Si", "Si", "Si", "Si", "Si", "Si", "Si", "Si", "Si", "Si", "Si", "Ge", "Si", "Ge", "Si", "Si", "Si", "Si", "Si", "Ge", "Si", "Si", "Si", "Ge"], "positions_A": [[0.0, 0.024, 1.019], [0.0, 1.338, 3.057], [1.925, 2.746, 3.057], [1.925, 4.06, 1.019], [0.0, 0.024, 5.095], [0.0, 1.338, 7.133], [1.925, 2.746, 7.133], [1.925, 4.06, 5.095], [0.0, 0.024, 9.171], [0.0, 1.338, 11.209], [1.925, 2.746, 11.209], [1.925, 4.06, 9.171], [0.0, 0.024, 13.247], [0.0, 1.338, 15.285], [1.925, 2.746, 15.285], [1.925, 4.06, 13.247], [0.0, 5.468, 1.019], [0.0, 6.783, 3.057], [1.925, 8.191, 3.057], [1.925, 9.505, 1.019], [0.0, 5.468, 5.095], [0.0, 6.783, 7.133], [1.925, 8.191, 7.133], [1.925, 9.505, 5.095], [0.0, 5.468, 9.171], [0.0, 6.783, 11.209], [1.925, 8.191, 11.209], [1.925, 9.505, 9.171], [0.0, 5.468, 13.247], [0.0, 6.783, 15.285], [1.925, 8.191, 15.285], [1.925, 9.505, 13.247], [3.85, 0.024, 1.019], [3.85, 1.338, 3.057], [5.775, 2.746, 3.057], [5.775, 4.06, 1.019], [3.85, 0.024, 5.095], [3.85, 1.338, 7.133], [5.775, 2.746, 7.133], [5.775, 4.06, 5.095], [3.85, 0.024, 9.171], [3.85, 1.338, 11.209], [5.775, 2.746, 11.209], [5.775, 4.06, 9.171], [3.85, 0.024, 13.247], [3.85, 1.338, 15.285], [5.775, 2.746, 15.285], [5.775, 4.06, 13.247], [3.85, 5.468, 1.019], [3.85, 6.783, 3.057], [5.775, 8.191, 3.057], [5.775, 9.505, 1.019], [3.85, 5.468, 5.095], [3.85, 6.783, 7.133], [5.775, 8.191, 7.133], [5.775, 9.505, 5.095], [3.85, 5.468, 9.171], [3.85, 6.783, 11.209], [5.775, 8.191, 11.209], [5.775, 9.505, 9.171], [3.85, 5.468, 13.247], [3.85, 6.783, 15.285], [5.775, 8.191, 15.285], [5.775, 9.505, 13.247], [0.024, 0.022, 17.271], [0.009, 1.385, 19.183], [1.927, 2.74, 19.201], [1.925, 4.094, 17.274], [0.029, 0.018, 21.138], [0.01, 1.386, 23.092], [1.905, 2.76, 23.074], [1.921, 4.088, 21.134], [0.027, 5.467, 17.274], [0.011, 6.799, 19.208], [1.925, 8.165, 19.204], [1.922, 9.525, 17.274], [0.004, 5.446, 21.134], [0.011, 6.8, 23.068], [1.929, 8.171, 23.071], [1.945, 9.503, 21.134], [3.827, 0.001, 17.294], [3.839, 1.364, 19.206], [5.772, 2.709, 19.224], [5.775, 4.092, 17.274], [3.822, 10.885, 21.114], [3.84, 1.363, 23.068], [5.795, 2.729, 23.052], [5.779, 4.086, 21.134], [3.823, 5.461, 17.27], [3.84, 6.794, 19.204], [5.776, 8.119, 19.2], [5.779, 9.521, 17.274], [3.846, 5.44, 21.138], [3.84, 6.794, 23.071], [5.772, 8.125, 23.076], [5.754, 9.5, 21.134], [0.024, 0.022, 25.006], [0.009, 1.385, 26.918], [1.927, 2.74, 26.935], [1.925, 4.094, 25.008], [0.029, 0.018, 28.872], [0.01, 1.386, 30.827], [1.905, 2.76, 30.809], [1.921, 4.088, 28.869], [0.027, 5.467, 25.008], [0.011, 6.799, 26.942], [1.925, 8.165, 26.938], [1.922, 9.525, 25.008], [0.004, 5.446, 28.869], [0.011, 6.8, 30.802], [1.929, 8.171, 30.806], [1.945, 9.503, 28.868], [3.827, 0.001, 25.028], [3.839, 1.364, 26.941], [5.772, 2.709, 26.958], [5.775, 4.092, 25.009], [3.822, 10.885, 28.848], [3.84, 1.363, 30.802], [5.795, 2.729, 30.786], [5.779, 4.086, 28.869], [3.823, 5.461, 25.005], [3.84, 6.794, 26.938], [5.776, 8.119, 26.934], [5.779, 9.521, 25.008], [3.846, 5.44, 28.872], [3.84, 6.794, 30.806], [5.772, 8.125, 30.81], [5.754, 9.5, 28.868]]}, "superlattice_after_relaxing": {"cell_A": [[7.7, 0.0, 0.0], [0.0, 10.89, 0.0], [0.0, 0.0, 31.772]], "symbols": ["Ge", "Ge", "Ge", "Ge", "Ge", "Ge", "Ge", "Ge", "Ge", "Ge", "Ge", "Ge", "Ge", "Ge", "Ge", "Ge", "Ge", "Ge", "Ge", "Ge", "Ge", "Ge", "Ge", "Ge", "Ge", "Ge", "Ge", "Ge", "Ge", "Ge", "Ge", "Ge", "Ge", "Ge", "Ge", "Ge", "Ge", "Ge", "Ge", "Ge", "Ge", "Ge", "Ge", "Ge", "Ge", "Ge", "Ge", "Ge", "Ge", "Ge", "Ge", "Ge", "Ge", "Ge", "Ge", "Ge", "Ge", "Ge", "Ge", "Ge", "Ge", "Ge", "Ge", "Ge", "Si", "Si", "Si", "Si", "Ge", "Si", "Si", "Si", "Si", "Si", "Si", "Si", "Si", "Si", "Si", "Si", "Si", "Si", "Si", "Ge", "Si", "Ge", "Si", "Si", "Si", "Si", "Si", "Ge", "Si", "Si", "Si", "Ge", "Si", "Si", "Si", "Si", "Ge", "Si", "Si", "Si", "Si", "Si", "Si", "Si", "Si", "Si", "Si", "Si", "Si", "Si", "Si", "Ge", "Si", "Ge", "Si", "Si", "Si", "Si", "Si", "Ge", "Si", "Si", "Si", "Ge"], "positions_A": [[-0.0, 0.035, 0.988], [-0.001, 1.328, 3.044], [1.924, 2.744, 3.041], [1.922, 4.056, 0.997], [-0.0, 0.024, 5.09], [0.0, 1.336, 7.13], [1.925, 2.746, 7.129], [1.926, 4.055, 5.085], [-0.0, 0.023, 9.171], [-0.001, 1.336, 11.213], [1.925, 2.745, 11.213], [1.925, 4.057, 9.172], [0.002, 0.025, 13.255], [0.009, 1.322, 15.308], [1.925, 2.764, 15.313], [1.925, 4.054, 13.256], [0.002, 5.488, 0.99], [-0.001, 6.779, 3.047], [1.922, 8.194, 3.042], [1.92, 9.484, 0.982], [0.0, 5.465, 5.087], [0.0, 6.779, 7.128], [1.925, 8.19, 7.128], [1.925, 9.504, 5.086], [0.0, 5.468, 9.172], [-0.001, 6.778, 11.215], [1.925, 8.188, 11.214], [1.925, 9.501, 9.172], [0.003, 5.471, 13.262], [0.009, 6.772, 15.316], [1.924, 8.217, 15.319], [1.925, 9.499, 13.256], [3.85, 0.012, 1.011], [3.851, 1.33, 3.048], [5.776, 2.747, 3.039], [5.778, 4.056, 0.991], [3.85, 0.025, 5.092], [3.85, 1.336, 7.133], [5.775, 2.745, 7.127], [5.774, 4.055, 5.084], [3.85, 0.022, 9.173], [3.851, 1.335, 11.215], [5.775, 2.749, 11.21], [5.775, 4.058, 9.168], [3.848, 0.024, 13.258], [3.841, 1.323, 15.311], [5.776, 2.735, 15.292], [5.775, 4.056, 13.255], [3.848, 5.478, 0.992], [3.851, 6.782, 3.042], [5.778, 8.195, 3.052], [5.78, 9.484, 0.996], [3.85, 5.468, 5.084], [3.849, 6.779, 7.128], [5.775, 8.188, 7.129], [5.775, 9.503, 5.092], [3.85, 5.468, 9.171], [3.851, 6.778, 11.214], [5.775, 8.191, 11.208], [5.775, 9.502, 9.168], [3.847, 5.471, 13.261], [3.841, 6.776, 15.313], [5.776, 8.186, 15.285], [5.775, 9.5, 13.248], [0.025, 0.01, 17.299], [0.011, 1.395, 19.19], [1.929, 2.742, 19.213], [1.927, 4.099, 17.295], [0.031, 0.018, 21.138], [0.011, 1.387, 23.094], [1.905, 2.761, 23.077], [1.921, 4.093, 21.142], [0.027, 5.448, 17.3], [0.012, 6.803, 19.214], [1.928, 8.162, 19.214], [1.926, 9.545, 17.309], [0.004, 5.45, 21.14], [0.011, 6.803, 23.071], [1.93, 8.172, 23.076], [1.946, 9.503, 21.14], [3.825, 0.011, 17.301], [3.838, 1.372, 19.212], [5.771, 2.708, 19.238], [5.773, 4.1, 17.301], [3.822, 10.884, 21.112], [3.84, 1.365, 23.066], [5.796, 2.73, 23.056], [5.78, 4.09, 21.142], [3.823, 5.451, 17.294], [3.839, 6.794, 19.214], [5.774, 8.113, 19.2], [5.775, 9.545, 17.297], [3.847, 5.44, 21.146], [3.84, 6.797, 23.075], [5.772, 8.126, 23.078], [5.754, 9.5, 21.133], [0.024, 0.023, 25.006], [0.011, 1.387, 26.917], [1.927, 2.742, 26.934], [1.925, 4.096, 25.009], [0.029, 0.017, 28.868], [0.003, 1.402, 30.806], [1.904, 2.744, 30.785], [1.921, 4.093, 28.864], [0.028, 5.468, 25.008], [0.012, 6.803, 26.938], [1.926, 8.168, 26.936], [1.923, 9.527, 25.009], [0.002, 5.444, 28.858], [0.004, 6.811, 30.774], [1.93, 8.145, 30.775], [1.946, 9.506, 28.864], [3.826, 0.003, 25.026], [3.838, 1.366, 26.938], [5.772, 2.708, 26.96], [5.776, 4.094, 25.012], [3.824, 10.884, 28.84], [3.846, 1.381, 30.777], [5.795, 2.738, 30.78], [5.78, 4.092, 28.864], [3.823, 5.462, 25.006], [3.839, 6.797, 26.936], [5.776, 8.119, 26.938], [5.778, 9.524, 25.012], [3.848, 5.437, 28.863], [3.847, 6.802, 30.781], [5.771, 8.126, 30.81], [5.754, 9.505, 28.871]]}, "run_times": ["r²SCAN+rVV10 relaxation of a strained layer in VASP, 2 runs (4 to 32 atoms): 193 to 1,225 s each on 16 vCPUs (AMD EPYC).", "r²SCAN and HSE06 levels of a strained layer in VASP, 2 runs (4 to 32 atoms): 510 to 553 s each on 16 vCPUs (Intel Xeon).", "r²SCAN levels of a strained layer, without and with spin–orbit coupling, in VASP, 2 runs (4 to 32 atoms): 54 to 398 s each on 16 vCPUs (AMD EPYC).", "r²SCAN relaxation of the superlattice in VASP (128 atoms): 1,533 s on 60 vCPUs (AMD EPYC)."]}